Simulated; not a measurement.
{"formula": "Na2AgU2Se6", "space_group": "C2/m", "property": "magnetic ground state among collinear orders", "method": {"name": "r²SCAN+rVV10", "program": "dft", "known_error": "On compounds of Ce, Yb and the actinides in our tests, it told rightly whether a magnet has a net moment or is an antiferromagnet in 29 of 41, and gave moments to 30 of 43 that have no magnetic order. Its competing phases and elements may have used any of our builds. Put on one zero, their energies agreed within 0.13 meV per atom in nine of ten, but about one magnetic run in fifty ended in another state."}, "notes": ["The moments are spins alone, and a site's is that within a sphere whose radius is about 0.4 of its atom's shortest bond.", "A label such as Se1 counts that element's sites, in the structure's order.", "The values with spin–orbit coupling rest on a further run, with no atom moved and the spins started along c. All the others leave it out. A small change in an actinide's spin doesn't show that the coupling matters little.", "A partly filled 5f shell has several states in r²SCAN, and a calculation can end in one that is up to 0.1 eV per atom above the lowest, with another gap and another ranking of the magnetic orders.", "The moments on uranium are the spins alone, without the orbital moment, which opposes the spin and is usually as large or larger. The real moments on uranium, and their order, may be quite different, or they may vanish.", "r²SCAN puts the filled 5f levels of uranium too high and the empty ones too low, so the real gap may be much wider than r²SCAN's.", "The ground state's band edges weren't searched for again with spin–orbit coupling, so its gap with that may be too wide. The ground state's two gaps alone don't show whether spin–orbit coupling has inverted the bands."], "caution": "Some of these results are doubtful; see the notes after them.", "structure": {"cell": {"a": 6.975, "b": 12.393, "c": 7.173, "beta": 107.87}, "sites": [["Na", "4g", 0, 0.1576, 0], ["Ag", "2c", 0, 0, 0.5], ["U", "4h", 0, 0.3359, 0.5], ["Se", "4i", 0.2716, 0, 0.27], ["Se", "8j", 0.2484, 0.1765, 0.732]], "relaxed_in": "r²SCAN+rVV10", "starting_structure": "a calculated one from the Alexandria database"}, "values": {"magnetic_order": "antiferromagnetic", "kind_of_order_is_decided_in_this_method": false, "net_moment_μB_per_formula_unit": 0.0, "site_moments_μB": {"U": [1.68, -1.68], "Se1": [0.09, -0.09], "Se2": [0.09, -0.09]}, "with_spin_orbit": {"sizes_of_spin_moments_μB": {"U": 1.53}}, "without_it_on_the_same_k_points": {"sizes_of_spin_moments_μB": {"U": 1.68}}, "list_of_orders": [{"order": "spins opposed in none of the U–U pairs at 4.07 Å, none at 4.09 Å and half at 7.17 Å", "energy_meV_per_magnetic_atom": -1.0}, {"order": "the ground state's order (spins opposed in none of the U–U pairs at 4.07 Å, none at 4.09 Å and all at 7.17 Å)", "energy_meV_per_magnetic_atom": -0.6}, {"order": "parallel spins", "energy_meV_per_magnetic_atom": 0}, {"order": "spins opposed in none of the U–U pairs at 4.07 Å, half at 4.09 Å and none at 7.17 Å", "energy_meV_per_magnetic_atom": 0.1}, {"order": "spins opposed in all of the U–U pairs at 4.07 Å, half at 4.09 Å and none at 7.17 Å", "energy_meV_per_magnetic_atom": 10.9}]}, "ground_state": {"method": "r²SCAN+rVV10", "program": "dft", "energy_above_hull_meV_per_atom": 23}, "notes_on_the_results": {"notes": ["By their coarse meshes of k-points, the list's energies can be several meV off.", "The magnetic order is undecided, since the lowest states are too close to rank with confidence. One of them has a net moment of 3.0 μB per formula unit, and the values are for another. Spins are parallel out to 7.11 Å, and opposed in all of the U–U pairs at 7.17 Å and in all at 7.27 Å. The spins form alternating (001) layers, 6.8 Å apart.", "No state is clearly lower than this one, of those found from 15 collinear starts. The list's distances and energies, per U, are from rougher runs with fewer k-points, on the structure relaxed from parallel spins. With the full k-points, and relaxed only where that promised a gain, this state lies 0.6 meV per U below parallel spins. Relaxing this order promised next to no gain, so its structure is the one to which the parallel start relaxed. The list leaves out further states, from +0.2 up."]}}